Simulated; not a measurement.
{"formula": "AcFeO3", "space_group": "Imma", "property": "effective masses", "method": {"name": "r²SCAN+U without spin–orbit coupling or phonons, as the bare bands' conductivity masses, averaged over each edge's carriers at 300 K", "program": "The DFT code and BoltzTraP2 26.3.1", "known_error": "We have no test on magnets or on bands as narrow as its electrons', whose masses depend strongly on the functional and the U, and whose real carriers often hop as small polarons."}, "notes": ["A carrier's mass is the harmonic mean over directions.", "The distance to the next band is the least at one k-point, among the states within 0.1 eV of the edge.", "The moments are held in their order, which a real crystal may have lost at 300 K. Another order, even of nearly the same energy, can halve or double a heavy mass.", "These masses can depend strongly on the U, and with the same U two codes differed by a quarter in one of our tests. Real carriers in such a crystal may hop as small polarons, which are left out.", "Coordinates of k are in the reciprocal axes of the conventional cell.", "The remaining notes are on the crystal's structure and ground state.", "In our tests on oxides, the gap in r²SCAN with a U missed measured ones by 0.5 eV on average, and was about as often too wide as too narrow.", "r²SCAN+U can choose the wrong magnetic order, or give one to a crystal that really has none."], "structure": {"cell": {"a": 5.627, "b": 7.953, "c": 5.674}, "sites": [["Fe", "4a", 0, 0, 0], ["Ac", "4e", 0, 0.25, 0.4974], ["O", "4e", 0, 0.25, 0.9463], ["O", "8g", 0.25, 0.0284, 0.25]], "relaxed_in": "r²SCAN+U (U = 2.5 eV on Fe)", "starting_structure": "a calculated one from the Open Quantum Materials Database"}, "values": {"electron_mass_mₑ": 9.0, "electron_masses_by_direction_mₑ": {"along a": 7.6, "along c": 8.5, "along b": 12}, "electron_density_of_states_mass_mₑ": 15, "effective_density_of_conduction_states_at_300_K_per_cm3": 1.5e+21, "conduction_bottom_at": "zone-boundary point k = (0, 1, 0)", "distance_to_the_next_conduction_band_of_its_spin_eV": 0.0, "hole_mass_mₑ": 0.96, "hole_masses_by_direction_mₑ": {"along a": 0.63, "along c": 0.94, "along b": 2.1}, "hole_density_of_states_mass_mₑ": 3.5, "effective_density_of_valence_states_at_300_K_per_cm3": 1.6e+20, "valence_top_at": "zone-boundary point k = (0, 0.5, 0.5)", "distance_to_the_next_valence_band_of_its_spin_eV": 0.0}, "ground_state": {"method": "r²SCAN+U", "program": "dft", "energy_above_hull_meV_per_atom": 0, "magnetic_order": "antiferromagnetic"}, "notes_on_the_results": {"notes": ["The remaining notes are on the crystal's structure and ground state.", "The crystal's relaxation began in space group Pnma with 20 atoms in the primitive cell, and ended within 0.03 Å of the higher symmetry of space group Imma."]}, "run_times": {"this_property": ["r²SCAN+U single point with band energies, 5 runs (10 atoms, 300 k-points, spin-polarised): from 30 s (bands at 121 k-points) to 60 s (bands at 294 k-points) on 16 vCPUs (Intel Xeon), summing to 3.6 min.", "BoltzTraP2, band interpolation and Boltzmann transport (10 atoms, 10 bands, 634 irreducible k-points): 12 s on 4 vCPUs (Intel Xeon).", "Together these used 59 vCPU-minutes."]}}